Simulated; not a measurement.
{"material": "amorphous Al₀.₈La₀.₂O₁.₂₉N₀.₁₄ on GaN", "family": "amorphous insulators on GaN and silicon carbide", "design": {"channel": "GaN", "host": "Al", "guest": "La", "share": 0.2, "nitrogen": 0.1}, "what": "one periodic stack of amorphous Al₀.₈La₀.₂O₁.₂₉N₀.₁₄ and GaN(0001), with two interfaces", "formula": "Al40Ga120La10H18N128O72", "method": "Quenched from the melt with the learned potential PET-MAD, and partly relaxed in r²SCAN with the channel's inner planes held. The barriers use this stack's line-up, HSE06 edges for the channel, and dielectric-dependent PBE0 edges for the vibrating glass. The channel is two mirrored halves, whose backs are capped with hydrogen and face each other across a gap.", "check_against_measurements": {"summary": "Barriers for holes were compared with 18 photoemission values from three groups, mostly of simple oxides on GaN. A change of insulator within one group's values was 0.63 eV off, against 1.03 eV for predicting no change, but among the metal oxides alone it was hardly better than predicting no change. Barriers for electrons failed the same check (1.6 eV off, no better than no change), and oxynitrides, the interface's own dipole and the other properties are unchecked.", "properties": {"barrier for holes": {"bar": "missed, with an error in a change of 0.63 eV, where 0.5 was allowed and predicting no change gives 1.03", "least_change_taken_as_resolved": "0.65 eV"}}, "failed": {"barrier for electrons": "an error in a change of 1.63 eV, against a bar of 0.50 and 1.60 for predicting no change"}}, "known_limit": "Against 12 measured cases on GaN and SiC, ten of this method's conduction edges were within about 0.8 eV, as often high as low. MgO's was about 3 eV too low, and that of an oxide of Al and Ti 1.5 eV too high. So a change in the barrier for electrons between insulators was no better than predicting none.", "caveats": ["By our own rule, a cell is partly crystallised if its cations' strongest Bragg peak is over half a perfect crystal's. Glassy ones have 0.15 to 0.4 of it, and some lie between.", "The hybrid's gaps of these glasses can miss those of real films by about 2 eV either way. Silica's is 9.9 eV against a measured 8.9 (Afanas'ev and Stesmans, 2000), and MgO's barriers on GaN are 2.3 eV for holes and 0.1 for electrons, against a measured 1.2 and 2.8 (Supardan and colleagues, 2019)."], "against_photoemission": "This very pair wasn't compared. In the check's Al₂O₃ on GaN, the insulator's conduction edge over the channel's valence edge is 0.13 eV above the median of 3 series of measurements (whose values span 0.8 eV), and the barrier for holes is within 0.1 eV of the median of 2 series of measurements (whose values span 0.8 eV). Nitrogen moves the valence edge, and this design may miss by another amount.", "quench_ps": 13.8, "partly_crystallised": false, "strongest_bragg_peak_of_the_cations": 0.195, "barriers_ev": {"electrons": 2.927, "holes": -0.043}, "r2scan_gap_at_one_k_point_ev": 1.186, "largest_force_left_ev_angstrom": 0.126, "structure_from_learned_potential": {"lattice_angstrom": [[9.567, 5.524, 0.0], [-9.567, 5.524, 0.0], [0.0, 0.0, 46.196]], "sites_fractional": [["Ga", 0.0022, 0.5079, 0.6066], ["Ga", 0.1639, 0.8356, 0.6055], ["Ga", 0.0004, 0.002, 0.6077], ["Ga", 0.1648, 0.3366, 0.6051], ["Ga", 0.3332, 0.6703, 0.6074], ["Ga", 0.3319, 0.167, 0.6059], ["Ga", 0.4961, 0.498, 0.6037], ["Ga", 0.6654, 0.831, 0.6079], ["Ga", 0.5091, 0.0007, 0.607], ["Ga", 0.669, 0.3381, 0.6076], ["Ga", 0.8333, 0.6728, 0.6095], ["Ga", 0.8398, 0.1806, 0.6067], ["N", 0.1691, 0.6717, 0.5929], ["N", 0.3387, 0.0013, 0.5948], ["N", 0.1644, 0.1665, 0.5927], ["N", 0.3324, 0.5051, 0.5925], ["N", 0.5018, 0.832, 0.5933], ["N", 0.4996, 0.3313, 0.5931], ["N", 0.6659, 0.6667, 0.593], ["N", 0.8326, 0.004, 0.5957], ["N", 0.6674, 0.1715, 0.5935], ["N", 0.8338, 0.5053, 0.5938], ["N", 0.9974, 0.8357, 0.5929], ["N", 0.0031, 0.3431, 0.5922], ["Ga", 0.1671, 0.6669, 0.5507], ["Ga", 0.3346, 0.0001, 0.5513], ["Ga", 0.1658, 0.1661, 0.5506], ["Ga", 0.3329, 0.5011, 0.5504], ["Ga", 0.5004, 0.8325, 0.551], ["Ga", 0.5003, 0.3326, 0.5506], ["Ga", 0.6678, 0.6672, 0.551], ["Ga", 0.8332, 0.0004, 0.5518], ["Ga", 0.6665, 0.1675, 0.5511], ["Ga", 0.8332, 0.5011, 0.5515], ["Ga", 0.9989, 0.8331, 0.5509], ["Ga", 0.0001, 0.3348, 0.5504], ["N", 0.0, 0.5, 0.5373], ["N", 0.1667, 0.8333, 0.5373], ["N", 0.0, 0.0, 0.5373], ["N", 0.1667, 0.3333, 0.5373], ["N", 0.3333, 0.6667, 0.5373], ["N", 0.3333, 0.1667, 0.5373], ["N", 0.5, 0.5, 0.5373], ["N", 0.6667, 0.8333, 0.5373], ["N", 0.5, 0.0, 0.5373], ["N", 0.6667, 0.3333, 0.5373], ["N", 0.8333, 0.6667, 0.5373], ["N", 0.8333, 0.1667, 0.5373], ["Ga", 0.0, 0.5, 0.4949], ["Ga", 0.1667, 0.8333, 0.4949], ["Ga", 0.0, 0.0, 0.4949], ["Ga", 0.1667, 0.3333, 0.4949], ["Ga", 0.3333, 0.6667, 0.4949], ["Ga", 0.3333, 0.1667, 0.4949], ["Ga", 0.5, 0.5, 0.4949], ["Ga", 0.6667, 0.8333, 0.4949], ["Ga", 0.5, 0.0, 0.4949], ["Ga", 0.6667, 0.3333, 0.4949], ["Ga", 0.8333, 0.6667, 0.4949], ["Ga", 0.8333, 0.1667, 0.4949], ["N", 0.1667, 0.6667, 0.4811], ["N", 0.3333, 1.0, 0.4811], ["N", 0.1667, 0.1667, 0.4811], ["N", 0.3333, 0.5, 0.4811], ["N", 0.5, 0.8333, 0.4811], ["N", 0.5, 0.3333, 0.4811], ["N", 0.6667, 0.6667, 0.4811], ["N", 0.8333, 1.0, 0.4811], ["N", 0.6667, 0.1667, 0.4811], ["N", 0.8333, 0.5, 0.4811], ["N", 0.0, 0.8333, 0.4811], ["N", 1.0, 0.3333, 0.4811], ["Ga", 0.1667, 0.6667, 0.4387], ["Ga", 0.3333, 1.0, 0.4387], ["Ga", 0.1667, 0.1667, 0.4387], ["Ga", 0.3333, 0.5, 0.4387], ["Ga", 0.5, 0.8333, 0.4387], ["Ga", 0.5, 0.3333, 0.4387], ["Ga", 0.6667, 0.6667, 0.4387], ["Ga", 0.8333, 1.0, 0.4387], ["Ga", 0.6667, 0.1667, 0.4387], ["Ga", 0.8333, 0.5, 0.4387], ["Ga", 0.0, 0.8333, 0.4387], ["Ga", 1.0, 0.3333, 0.4387], ["N", 0.0, 0.5, 0.4248], ["N", 0.1667, 0.8333, 0.4248], ["N", 0.0, 0.0, 0.4248], ["N", 0.1667, 0.3333, 0.4248], ["N", 0.3333, 0.6667, 0.4248], ["N", 0.3333, 0.1667, 0.4248], ["N", 0.5, 0.5, 0.4248], ["N", 0.6667, 0.8333, 0.4248], ["N", 0.5, 0.0, 0.4248], ["N", 0.6667, 0.3333, 0.4248], ["N", 0.8333, 0.6667, 0.4248], ["N", 0.8333, 0.1667, 0.4248], ["Ga", 0.0, 0.5, 0.3825], ["Ga", 0.1667, 0.8333, 0.3825], ["Ga", 0.0, 0.0, 0.3825], ["Ga", 0.1667, 0.3333, 0.3825], ["Ga", 0.3333, 0.6667, 0.3825], ["Ga", 0.3333, 0.1667, 0.3825], ["Ga", 0.5, 0.5, 0.3825], ["Ga", 0.6667, 0.8333, 0.3825], ["Ga", 0.5, 0.0, 0.3825], ["Ga", 0.6667, 0.3333, 0.3825], ["Ga", 0.8333, 0.6667, 0.3825], ["Ga", 0.8333, 0.1667, 0.3825], ["N", 0.1667, 0.6667, 0.3686], ["N", 0.3333, 1.0, 0.3686], ["N", 0.1667, 0.1667, 0.3686], ["N", 0.3333, 0.5, 0.3686], ["N", 0.5, 0.8333, 0.3686], ["N", 0.5, 0.3333, 0.3686], ["N", 0.6667, 0.6667, 0.3686], ["N", 0.8333, 1.0, 0.3686], ["N", 0.6667, 0.1667, 0.3686], ["N", 0.8333, 0.5, 0.3686], ["N", 0.0, 0.8333, 0.3686], ["N", 1.0, 0.3333, 0.3686], ["H", 0.3333, 1.0, 0.3465], ["H", 0.1667, 0.1667, 0.3465], ["H", 0.3333, 0.5, 0.3465], ["H", 0.5, 0.8333, 0.3465], ["H", 0.6667, 0.6667, 0.3465], ["H", 0.6667, 0.1667, 0.3465], ["H", 0.8333, 0.5, 0.3465], ["H", 0.0, 0.8333, 0.3465], ["H", 1.0, 0.3333, 0.3465], ["Ga", 0.0021, 0.4986, 0.0029], ["Ga", 0.1666, 0.8334, 0.0002], ["Ga", 0.0035, 0.0023, 0.9996], ["Ga", 0.1715, 0.3365, 0.9994], ["Ga", 0.3346, 0.6674, 0.0014], ["Ga", 0.3352, 0.1659, 0.9992], ["Ga", 0.5007, 0.4965, 0.0014], ["Ga", 0.6656, 0.8289, 0.0006], ["Ga", 0.5047, 0.9982, 0.998], ["Ga", 0.6696, 0.3304, 0.0003], ["Ga", 0.8338, 0.6652, 0.0036], ["Ga", 0.8384, 0.1661, 0.0], ["N", 0.1694, 0.6689, 0.0148], ["N", 0.3367, 0.9995, 0.0122], ["N", 0.1703, 0.1686, 0.0138], ["N", 0.3367, 0.5012, 0.0142], ["N", 0.5016, 0.8322, 0.0141], ["N", 0.5028, 0.331, 0.0137], ["N", 0.6658, 0.6637, 0.0146], ["N", 0.8327, 0.9967, 0.0129], ["N", 0.6697, 0.1628, 0.0136], ["N", 0.8335, 0.4979, 0.0153], ["N", 0.0005, 0.8356, 0.0144], ["N", 0.0038, 0.3313, 0.0148], ["Ga", 0.1673, 0.6674, 0.0568], ["Ga", 0.3342, 0.0002, 0.0554], ["Ga", 0.1673, 0.1671, 0.056], ["Ga", 0.3334, 0.5, 0.0565], ["Ga", 0.5003, 0.8339, 0.0563], ["Ga", 0.5002, 0.3325, 0.0562], ["Ga", 0.6661, 0.6663, 0.057], ["Ga", 0.8336, 0.9999, 0.056], ["Ga", 0.667, 0.1656, 0.0559], ["Ga", 0.8328, 0.4988, 0.0571], ["Ga", 0.0006, 0.8344, 0.0566], ["Ga", 0.0008, 0.3326, 0.0567], ["N", 0.0, 0.5, 0.0701], ["N", 0.1667, 0.8333, 0.0701], ["N", 0.0, 0.0, 0.0701], ["N", 0.1667, 0.3333, 0.0701], ["N", 0.3333, 0.6667, 0.0701], ["N", 0.3333, 0.1667, 0.0701], ["N", 0.5, 0.5, 0.0701], ["N", 0.6667, 0.8333, 0.0701], ["N", 0.5, 0.0, 0.0701], ["N", 0.6667, 0.3333, 0.0701], ["N", 0.8333, 0.6667, 0.0701], ["N", 0.8333, 0.1667, 0.0701], ["Ga", 0.0, 0.5, 0.1124], ["Ga", 0.1667, 0.8333, 0.1124], ["Ga", 0.0, 0.0, 0.1124], ["Ga", 0.1667, 0.3333, 0.1124], ["Ga", 0.3333, 0.6667, 0.1124], ["Ga", 0.3333, 0.1667, 0.1124], ["Ga", 0.5, 0.5, 0.1124], ["Ga", 0.6667, 0.8333, 0.1124], ["Ga", 0.5, 0.0, 0.1124], ["Ga", 0.6667, 0.3333, 0.1124], ["Ga", 0.8333, 0.6667, 0.1124], ["Ga", 0.8333, 0.1667, 0.1124], ["N", 0.1667, 0.6667, 0.1263], ["N", 0.3333, 1.0, 0.1263], ["N", 0.1667, 0.1667, 0.1263], ["N", 0.3333, 0.5, 0.1263], ["N", 0.5, 0.8333, 0.1263], ["N", 0.5, 0.3333, 0.1263], ["N", 0.6667, 0.6667, 0.1263], ["N", 0.8333, 1.0, 0.1263], ["N", 0.6667, 0.1667, 0.1263], ["N", 0.8333, 0.5, 0.1263], ["N", 0.0, 0.8333, 0.1263], ["N", 1.0, 0.3333, 0.1263], ["Ga", 0.1667, 0.6667, 0.1687], ["Ga", 0.3333, 1.0, 0.1687], ["Ga", 0.1667, 0.1667, 0.1687], ["Ga", 0.3333, 0.5, 0.1687], ["Ga", 0.5, 0.8333, 0.1687], ["Ga", 0.5, 0.3333, 0.1687], ["Ga", 0.6667, 0.6667, 0.1687], ["Ga", 0.8333, 1.0, 0.1687], ["Ga", 0.6667, 0.1667, 0.1687], ["Ga", 0.8333, 0.5, 0.1687], ["Ga", 0.0, 0.8333, 0.1687], ["Ga", 1.0, 0.3333, 0.1687], ["N", 0.0, 0.5, 0.1825], ["N", 0.1667, 0.8333, 0.1825], ["N", 0.0, 0.0, 0.1825], ["N", 0.1667, 0.3333, 0.1825], ["N", 0.3333, 0.6667, 0.1825], ["N", 0.3333, 0.1667, 0.1825], ["N", 0.5, 0.5, 0.1825], ["N", 0.6667, 0.8333, 0.1825], ["N", 0.5, 0.0, 0.1825], ["N", 0.6667, 0.3333, 0.1825], ["N", 0.8333, 0.6667, 0.1825], ["N", 0.8333, 0.1667, 0.1825], ["Ga", 0.0, 0.5, 0.2249], ["Ga", 0.1667, 0.8333, 0.2249], ["Ga", 0.0, 0.0, 0.2249], ["Ga", 0.1667, 0.3333, 0.2249], ["Ga", 0.3333, 0.6667, 0.2249], ["Ga", 0.3333, 0.1667, 0.2249], ["Ga", 0.5, 0.5, 0.2249], ["Ga", 0.6667, 0.8333, 0.2249], ["Ga", 0.5, 0.0, 0.2249], ["Ga", 0.6667, 0.3333, 0.2249], ["Ga", 0.8333, 0.6667, 0.2249], ["Ga", 0.8333, 0.1667, 0.2249], ["N", 0.1667, 0.6667, 0.2387], ["N", 0.3333, 1.0, 0.2387], ["N", 0.1667, 0.1667, 0.2387], ["N", 0.3333, 0.5, 0.2387], ["N", 0.5, 0.8333, 0.2387], ["N", 0.5, 0.3333, 0.2387], ["N", 0.6667, 0.6667, 0.2387], ["N", 0.8333, 1.0, 0.2387], ["N", 0.6667, 0.1667, 0.2387], ["N", 0.8333, 0.5, 0.2387], ["N", 0.0, 0.8333, 0.2387], ["N", 1.0, 0.3333, 0.2387], ["H", 0.3333, 1.0, 0.2608], ["H", 0.1667, 0.1667, 0.2608], ["H", 0.3333, 0.5, 0.2608], ["H", 0.5, 0.8333, 0.2608], ["H", 0.6667, 0.6667, 0.2608], ["H", 0.6667, 0.1667, 0.2608], ["H", 0.8333, 0.5, 0.2608], ["H", 0.0, 0.8333, 0.2608], ["H", 1.0, 0.3333, 0.2608], ["Al", 0.9638, 0.4922, 0.8936], ["O", 0.656, 0.1513, 0.6916], ["Al", 0.8496, 0.3373, 0.9479], ["O", 0.972, 0.1935, 0.8383], ["Al", 0.2938, 0.9392, 0.7151], ["O", 0.8326, 0.3443, 0.9111], ["O", 0.6315, 0.7806, 0.9605], ["N", 0.8136, 0.6696, 0.651], ["O", 0.4496, 0.5612, 0.8033], ["O", 0.5409, 0.8632, 0.7019], ["O", 0.1507, 0.8434, 0.6458], ["Al", 0.6669, 0.4286, 0.8535], ["O", 0.8509, 0.229, 0.6448], ["Al", 0.8621, 0.0111, 0.7203], ["O", 0.5897, 0.537, 0.849], ["O", 0.2218, 0.8074, 0.743], ["O", 0.845, 0.2523, 0.7968], ["La", 0.6339, 0.7851, 0.8708], ["Al", 0.2154, 0.2493, 0.8845], ["O", 0.1387, 0.5428, 0.9107], ["O", 0.1212, 0.8152, 0.9611], ["Al", 0.3465, 0.9377, 0.77], ["N", 0.4544, 0.0415, 0.7374], ["O", 0.177, 0.216, 0.7969], ["Al", 0.9805, 0.6518, 0.9509], ["O", 0.1207, 0.4715, 0.8086], ["Al", 0.6997, 0.2728, 0.7943], ["O", 0.5655, 0.2726, 0.8724], ["O", 0.0008, 0.5904, 0.7608], ["O", 0.4537, 0.297, 0.8098], ["O", 0.6677, 0.7962, 0.6487], ["O", 0.0354, 0.481, 0.8604], ["O", 0.741, 0.4149, 0.8198], ["N", 0.3523, 0.2454, 0.7465], ["O", 0.0729, 0.1669, 0.9092], ["O", 0.748, 0.0493, 0.7378], ["O", 0.0384, 0.1522, 0.7233], ["O", 0.302, 0.1666, 0.6465], ["O", 0.8174, 0.4477, 0.6952], ["Al", 0.9042, 0.8958, 0.7846], ["O", 0.237, 0.5419, 0.7469], ["N", 0.2869, 0.3411, 0.6967], ["O", 0.5304, 0.3103, 0.7044], ["La", 0.2915, 0.7499, 0.88], ["Al", 0.6639, 0.6443, 0.9471], ["O", 0.1694, 0.0856, 0.8623], ["O", 0.6968, 0.655, 0.9104], ["O", 0.6886, 0.9474, 0.827], ["O", 0.8177, 0.614, 0.7361], ["Al", 0.3456, 0.3414, 0.9451], ["O", 0.4152, 0.8514, 0.7906], ["O", 0.1762, 0.3439, 0.6441], ["Al", 0.4111, 0.5004, 0.8394], ["O", 0.4784, 0.4789, 0.6441], ["O", 0.961, 0.3887, 0.7305], ["O", 0.2933, 0.0301, 0.7919], ["O", 0.8254, 0.8407, 0.7064], ["Al", 0.5989, 0.022, 0.7213], ["O", 0.9784, 0.6605, 0.9133], ["La", 0.0513, 0.3071, 0.7692], ["La", 0.1324, 0.9743, 0.9224], ["O", 0.0136, 0.5563, 0.6465], ["Al", 0.8519, 0.5324, 0.6612], ["Al", 0.7262, 0.0905, 0.6649], ["Al", 0.833, 0.1004, 0.8125], ["Al", 0.4531, 0.8449, 0.6701], ["O", 0.5649, 0.9831, 0.6454], ["O", 0.3558, 0.2989, 0.909], ["O", 0.4481, 0.9232, 0.8514], ["Al", 0.6563, 0.3055, 0.6837], ["La", 0.9969, 0.588, 0.8186], ["O", 0.8358, 0.0382, 0.6807], ["Al", 0.1032, 0.1484, 0.8304], ["La", 0.4515, 0.685, 0.7654], ["O", 0.0137, 0.0341, 0.9601], ["N", 0.1874, 0.3571, 0.9571], ["O", 0.596, 0.5857, 0.6962], ["La", 0.0527, 0.3536, 0.6882], ["O", 0.8212, 0.6529, 0.9624], ["O", 0.4182, 0.6476, 0.8581], ["O", 0.5159, 0.9735, 0.9589], ["Al", 0.6304, 0.6197, 0.6601], ["Al", 0.0453, 0.8991, 0.8519], ["O", 0.6886, 0.3119, 0.9611], ["O", 0.3281, 0.9947, 0.9033], ["Al", 0.2104, 0.1776, 0.7192], ["Al", 0.1755, 0.7085, 0.6648], ["Al", 0.0282, 0.188, 0.9444], ["O", 0.5734, 0.1154, 0.8093], ["O", 0.3163, 0.87, 0.6832], ["Al", 0.17, 0.0007, 0.6618], ["O", 0.6911, 0.3702, 0.6476], ["N", 0.239, 0.3507, 0.852], ["Al", 0.846, 0.6705, 0.8935], ["O", 0.1274, 0.6091, 0.697], ["N", 0.0028, 0.5029, 0.962], ["Al", 0.0952, 0.382, 0.8415], ["O", 0.1277, 0.8005, 0.8492], ["O", 0.3402, 0.1863, 0.9591], ["N", 0.6792, 0.3385, 0.7588], ["O", 0.8803, 0.1982, 0.9589], ["Al", 0.8399, 0.8809, 0.6685], ["O", 0.0205, 0.9037, 0.7569], ["O", 0.9917, 0.9576, 0.8224], ["O", 0.8303, 0.5367, 0.8712], ["Al", 0.4965, 0.8155, 0.9455], ["Al", 0.5336, 0.9468, 0.8187], ["Al", 0.5107, 0.23, 0.7401], ["Al", 0.1718, 0.5187, 0.9461], ["Al", 0.3179, 0.3347, 0.6591], ["O", 0.9005, 0.0536, 0.7837], ["Al", 0.8384, 0.4543, 0.7363], ["O", 0.7273, 0.7765, 0.7635], ["O", 0.8871, 0.709, 0.7954], ["La", 0.526, 0.189, 0.9191], ["Al", 0.9581, 0.7269, 0.7592], ["La", 0.3959, 0.1036, 0.8417], ["La", 0.6359, 0.5242, 0.7892], ["Al", 0.1359, 0.6119, 0.7354], ["O", 0.3316, 0.668, 0.96], ["O", 0.5354, 0.5422, 0.7449], ["O", 0.5065, 0.4896, 0.9594], ["O", 0.2015, 0.0236, 0.6998], ["Al", 0.3166, 0.2008, 0.7846], ["O", 0.9256, 0.8414, 0.8808], ["O", 0.5037, 0.8081, 0.9083], ["O", 0.3254, 0.7031, 0.6475], ["Al", 0.4566, 0.4219, 0.7161], ["O", 0.0059, 0.9805, 0.6491], ["Al", 0.7075, 0.6847, 0.7282]]}, "structure_after_r2scan": {"lattice_angstrom": [[9.567, 5.524, 0.0], [-9.567, 5.524, 0.0], [0.0, 0.0, 46.196]], "sites_fractional": [["Ga", 0.0014, 0.5063, 0.6068], ["Ga", 0.1632, 0.834, 0.6057], ["Ga", 0.0005, 0.001, 0.608], ["Ga", 0.1646, 0.3357, 0.6054], ["Ga", 0.3329, 0.6694, 0.6074], ["Ga", 0.3316, 0.1661, 0.6061], ["Ga", 0.4957, 0.4974, 0.6039], ["Ga", 0.6652, 0.8299, 0.6082], ["Ga", 0.5094, 0.0002, 0.6071], ["Ga", 0.6685, 0.3371, 0.6078], ["Ga", 0.8327, 0.6712, 0.6098], ["Ga", 0.8393, 0.1792, 0.607], ["N", 0.1686, 0.6706, 0.5928], ["N", 0.3384, 0.0005, 0.5946], ["N", 0.1643, 0.1658, 0.5927], ["N", 0.3322, 0.5043, 0.5924], ["N", 0.5018, 0.8314, 0.5931], ["N", 0.4991, 0.3306, 0.593], ["N", 0.6654, 0.6658, 0.593], ["N", 0.8328, 0.0028, 0.5955], ["N", 0.6674, 0.1708, 0.5933], ["N", 0.8333, 0.5041, 0.5937], ["N", 0.9972, 0.8348, 0.5929], ["N", 0.0028, 0.3419, 0.5923], ["Ga", 0.1669, 0.6668, 0.5509], ["Ga", 0.3346, 0.0001, 0.5515], ["Ga", 0.1657, 0.166, 0.5509], ["Ga", 0.333, 0.5012, 0.5506], ["Ga", 0.5003, 0.8325, 0.5511], ["Ga", 0.5004, 0.3326, 0.5509], ["Ga", 0.6676, 0.6672, 0.5511], ["Ga", 0.8333, 0.0002, 0.5521], ["Ga", 0.6666, 0.1675, 0.5513], ["Ga", 0.8334, 0.5011, 0.5516], ["Ga", 0.9986, 0.833, 0.5512], ["Ga", 0.0003, 0.3349, 0.5507], ["N", 0.0, 0.5, 0.5373], ["N", 0.1667, 0.8333, 0.5373], ["N", 0.0, 0.0, 0.5373], ["N", 0.1667, 0.3333, 0.5373], ["N", 0.3333, 0.6667, 0.5373], ["N", 0.3333, 0.1667, 0.5373], ["N", 0.5, 0.5, 0.5373], ["N", 0.6667, 0.8333, 0.5373], ["N", 0.5, 0.0, 0.5373], ["N", 0.6667, 0.3333, 0.5373], ["N", 0.8333, 0.6667, 0.5373], ["N", 0.8333, 0.1667, 0.5373], ["Ga", 0.0, 0.5, 0.4949], ["Ga", 0.1667, 0.8333, 0.4949], ["Ga", 0.0, 0.0, 0.4949], ["Ga", 0.1667, 0.3333, 0.4949], ["Ga", 0.3333, 0.6667, 0.4949], ["Ga", 0.3333, 0.1667, 0.4949], ["Ga", 0.5, 0.5, 0.4949], ["Ga", 0.6667, 0.8333, 0.4949], ["Ga", 0.5, 0.0, 0.4949], ["Ga", 0.6667, 0.3333, 0.4949], ["Ga", 0.8333, 0.6667, 0.4949], ["Ga", 0.8333, 0.1667, 0.4949], ["N", 0.1667, 0.6667, 0.4811], ["N", 0.3333, 1.0, 0.4811], ["N", 0.1667, 0.1667, 0.4811], ["N", 0.3333, 0.5, 0.4811], ["N", 0.5, 0.8333, 0.4811], ["N", 0.5, 0.3333, 0.4811], ["N", 0.6667, 0.6667, 0.4811], ["N", 0.8333, 1.0, 0.4811], ["N", 0.6667, 0.1667, 0.4811], ["N", 0.8333, 0.5, 0.4811], ["N", 0.0, 0.8333, 0.4811], ["N", 1.0, 0.3333, 0.4811], ["Ga", 0.1667, 0.6667, 0.4387], ["Ga", 0.3333, 1.0, 0.4387], ["Ga", 0.1667, 0.1667, 0.4387], ["Ga", 0.3333, 0.5, 0.4387], ["Ga", 0.5, 0.8333, 0.4387], ["Ga", 0.5, 0.3333, 0.4387], ["Ga", 0.6667, 0.6667, 0.4387], ["Ga", 0.8333, 1.0, 0.4387], ["Ga", 0.6667, 0.1667, 0.4387], ["Ga", 0.8333, 0.5, 0.4387], ["Ga", 0.0, 0.8333, 0.4387], ["Ga", 1.0, 0.3333, 0.4387], ["N", 0.0, 0.5, 0.4248], ["N", 0.1667, 0.8333, 0.4248], ["N", 0.0, 0.0, 0.4248], ["N", 0.1667, 0.3333, 0.4248], ["N", 0.3333, 0.6667, 0.4248], ["N", 0.3333, 0.1667, 0.4248], ["N", 0.5, 0.5, 0.4248], ["N", 0.6667, 0.8333, 0.4248], ["N", 0.5, 0.0, 0.4248], ["N", 0.6667, 0.3333, 0.4248], ["N", 0.8333, 0.6667, 0.4248], ["N", 0.8333, 0.1667, 0.4248], ["Ga", 0.0, 0.5, 0.3825], ["Ga", 0.1667, 0.8333, 0.3825], ["Ga", 0.0, 0.0, 0.3825], ["Ga", 0.1667, 0.3333, 0.3825], ["Ga", 0.3333, 0.6667, 0.3825], ["Ga", 0.3333, 0.1667, 0.3825], ["Ga", 0.5, 0.5, 0.3825], ["Ga", 0.6667, 0.8333, 0.3825], ["Ga", 0.5, 0.0, 0.3825], ["Ga", 0.6667, 0.3333, 0.3825], ["Ga", 0.8333, 0.6667, 0.3825], ["Ga", 0.8333, 0.1667, 0.3825], ["N", 0.1667, 0.6667, 0.3686], ["N", 0.3333, 1.0, 0.3686], ["N", 0.1667, 0.1667, 0.3686], ["N", 0.3333, 0.5, 0.3686], ["N", 0.5, 0.8333, 0.3686], ["N", 0.5, 0.3333, 0.3686], ["N", 0.6667, 0.6667, 0.3686], ["N", 0.8333, 1.0, 0.3686], ["N", 0.6667, 0.1667, 0.3686], ["N", 0.8333, 0.5, 0.3686], ["N", 0.0, 0.8333, 0.3686], ["N", 1.0, 0.3333, 0.3686], ["H", 0.3333, 1.0, 0.3465], ["H", 0.1667, 0.1667, 0.3465], ["H", 0.3333, 0.5, 0.3465], ["H", 0.5, 0.8333, 0.3465], ["H", 0.6667, 0.6667, 0.3465], ["H", 0.6667, 0.1667, 0.3465], ["H", 0.8333, 0.5, 0.3465], ["H", 0.0, 0.8333, 0.3465], ["H", 1.0, 0.3333, 0.3465], ["Ga", 0.0001, 0.4982, 0.0027], ["Ga", 0.1646, 0.8327, 0.9997], ["Ga", 0.0024, 0.0021, 0.9994], ["Ga", 0.1696, 0.3361, 0.9992], ["Ga", 0.3334, 0.667, 0.0012], ["Ga", 0.3334, 0.1657, 0.999], ["Ga", 0.499, 0.4961, 0.0012], ["Ga", 0.6639, 0.8287, 0.0004], ["Ga", 0.5031, 0.9981, 0.998], ["Ga", 0.6677, 0.3302, 1.0], ["Ga", 0.8321, 0.6652, 0.0034], ["Ga", 0.8365, 0.1656, 0.9999], ["N", 0.1682, 0.6686, 0.0147], ["N", 0.3348, 0.999, 0.0122], ["N", 0.1689, 0.1687, 0.0139], ["N", 0.3354, 0.5009, 0.0142], ["N", 0.5003, 0.8319, 0.0142], ["N", 0.5016, 0.331, 0.0138], ["N", 0.6642, 0.6636, 0.0146], ["N", 0.8313, 0.9965, 0.0129], ["N", 0.6685, 0.1629, 0.0136], ["N", 0.8317, 0.498, 0.0153], ["N", 0.9991, 0.8353, 0.0145], ["N", 0.0021, 0.331, 0.0149], ["Ga", 0.1672, 0.6675, 0.0565], ["Ga", 0.3339, 0.0001, 0.0552], ["Ga", 0.1673, 0.1674, 0.0558], ["Ga", 0.3331, 0.4998, 0.0563], ["Ga", 0.5, 0.8336, 0.0562], ["Ga", 0.5003, 0.3326, 0.056], ["Ga", 0.6659, 0.6663, 0.0568], ["Ga", 0.8333, 0.9998, 0.0557], ["Ga", 0.6669, 0.1657, 0.0558], ["Ga", 0.8327, 0.499, 0.0569], ["Ga", 0.0006, 0.8345, 0.0564], ["Ga", 0.0006, 0.3326, 0.0565], ["N", 0.0, 0.5, 0.0701], ["N", 0.1667, 0.8333, 0.0701], ["N", 0.0, 0.0, 0.0701], ["N", 0.1667, 0.3333, 0.0701], ["N", 0.3333, 0.6667, 0.0701], ["N", 0.3333, 0.1667, 0.0701], ["N", 0.5, 0.5, 0.0701], ["N", 0.6667, 0.8333, 0.0701], ["N", 0.5, 0.0, 0.0701], ["N", 0.6667, 0.3333, 0.0701], ["N", 0.8333, 0.6667, 0.0701], ["N", 0.8333, 0.1667, 0.0701], ["Ga", 0.0, 0.5, 0.1124], ["Ga", 0.1667, 0.8333, 0.1124], ["Ga", 0.0, 0.0, 0.1124], ["Ga", 0.1667, 0.3333, 0.1124], ["Ga", 0.3333, 0.6667, 0.1124], ["Ga", 0.3333, 0.1667, 0.1124], ["Ga", 0.5, 0.5, 0.1124], ["Ga", 0.6667, 0.8333, 0.1124], ["Ga", 0.5, 0.0, 0.1124], ["Ga", 0.6667, 0.3333, 0.1124], ["Ga", 0.8333, 0.6667, 0.1124], ["Ga", 0.8333, 0.1667, 0.1124], ["N", 0.1667, 0.6667, 0.1263], ["N", 0.3333, 1.0, 0.1263], ["N", 0.1667, 0.1667, 0.1263], ["N", 0.3333, 0.5, 0.1263], ["N", 0.5, 0.8333, 0.1263], ["N", 0.5, 0.3333, 0.1263], ["N", 0.6667, 0.6667, 0.1263], ["N", 0.8333, 1.0, 0.1263], ["N", 0.6667, 0.1667, 0.1263], ["N", 0.8333, 0.5, 0.1263], ["N", 0.0, 0.8333, 0.1263], ["N", 1.0, 0.3333, 0.1263], ["Ga", 0.1667, 0.6667, 0.1687], ["Ga", 0.3333, 1.0, 0.1687], ["Ga", 0.1667, 0.1667, 0.1687], ["Ga", 0.3333, 0.5, 0.1687], ["Ga", 0.5, 0.8333, 0.1687], ["Ga", 0.5, 0.3333, 0.1687], ["Ga", 0.6667, 0.6667, 0.1687], ["Ga", 0.8333, 1.0, 0.1687], ["Ga", 0.6667, 0.1667, 0.1687], ["Ga", 0.8333, 0.5, 0.1687], ["Ga", 0.0, 0.8333, 0.1687], ["Ga", 1.0, 0.3333, 0.1687], ["N", 0.0, 0.5, 0.1825], ["N", 0.1667, 0.8333, 0.1825], ["N", 0.0, 0.0, 0.1825], ["N", 0.1667, 0.3333, 0.1825], ["N", 0.3333, 0.6667, 0.1825], ["N", 0.3333, 0.1667, 0.1825], ["N", 0.5, 0.5, 0.1825], ["N", 0.6667, 0.8333, 0.1825], ["N", 0.5, 0.0, 0.1825], ["N", 0.6667, 0.3333, 0.1825], ["N", 0.8333, 0.6667, 0.1825], ["N", 0.8333, 0.1667, 0.1825], ["Ga", 0.0, 0.5, 0.2249], ["Ga", 0.1667, 0.8333, 0.2249], ["Ga", 0.0, 0.0, 0.2249], ["Ga", 0.1667, 0.3333, 0.2249], ["Ga", 0.3333, 0.6667, 0.2249], ["Ga", 0.3333, 0.1667, 0.2249], ["Ga", 0.5, 0.5, 0.2249], ["Ga", 0.6667, 0.8333, 0.2249], ["Ga", 0.5, 0.0, 0.2249], ["Ga", 0.6667, 0.3333, 0.2249], ["Ga", 0.8333, 0.6667, 0.2249], ["Ga", 0.8333, 0.1667, 0.2249], ["N", 0.1667, 0.6667, 0.2387], ["N", 0.3333, 1.0, 0.2387], ["N", 0.1667, 0.1667, 0.2387], ["N", 0.3333, 0.5, 0.2387], ["N", 0.5, 0.8333, 0.2387], ["N", 0.5, 0.3333, 0.2387], ["N", 0.6667, 0.6667, 0.2387], ["N", 0.8333, 1.0, 0.2387], ["N", 0.6667, 0.1667, 0.2387], ["N", 0.8333, 0.5, 0.2387], ["N", 0.0, 0.8333, 0.2387], ["N", 1.0, 0.3333, 0.2387], ["H", 0.3333, 1.0, 0.2608], ["H", 0.1667, 0.1667, 0.2608], ["H", 0.3333, 0.5, 0.2608], ["H", 0.5, 0.8333, 0.2608], ["H", 0.6667, 0.6667, 0.2608], ["H", 0.6667, 0.1667, 0.2608], ["H", 0.8333, 0.5, 0.2608], ["H", 0.0, 0.8333, 0.2608], ["H", 1.0, 0.3333, 0.2608], ["Al", 0.9592, 0.4912, 0.8933], ["O", 0.6572, 0.1507, 0.6914], ["Al", 0.8455, 0.3354, 0.9477], ["O", 0.9694, 0.1928, 0.8381], ["Al", 0.2917, 0.9333, 0.7155], ["O", 0.8319, 0.3416, 0.9111], ["O", 0.6285, 0.7798, 0.9605], ["N", 0.813, 0.6672, 0.651], ["O", 0.4441, 0.5558, 0.8035], ["O", 0.5455, 0.8661, 0.7007], ["O", 0.1516, 0.842, 0.6456], ["Al", 0.66, 0.4228, 0.8534], ["O", 0.8505, 0.2262, 0.6449], ["Al", 0.8616, 0.0067, 0.7208], ["O", 0.5843, 0.5315, 0.8493], ["O", 0.222, 0.8013, 0.7431], ["O", 0.8424, 0.2527, 0.7973], ["La", 0.6301, 0.7851, 0.8708], ["Al", 0.2104, 0.2461, 0.8845], ["O", 0.1353, 0.546, 0.911], ["O", 0.1165, 0.8127, 0.961], ["Al", 0.346, 0.9328, 0.77], ["N", 0.4537, 0.0366, 0.7374], ["O", 0.1745, 0.211, 0.7969], ["Al", 0.976, 0.6502, 0.9505], ["O", 0.1186, 0.4696, 0.8088], ["Al", 0.6953, 0.27, 0.7943], ["O", 0.559, 0.2668, 0.8724], ["O", 0.9972, 0.5902, 0.7614], ["O", 0.4502, 0.2898, 0.8097], ["O", 0.6681, 0.7942, 0.6485], ["O", 0.0337, 0.4797, 0.8607], ["O", 0.7358, 0.4107, 0.8201], ["N", 0.3509, 0.241, 0.7464], ["O", 0.0675, 0.1637, 0.9092], ["O", 0.7505, 0.0517, 0.7371], ["O", 0.0375, 0.1486, 0.7236], ["O", 0.3015, 0.1639, 0.6464], ["O", 0.8131, 0.4465, 0.6954], ["Al", 0.8988, 0.8939, 0.7847], ["O", 0.2317, 0.5335, 0.7458], ["N", 0.2842, 0.3354, 0.6969], ["O", 0.5265, 0.3041, 0.7044], ["La", 0.286, 0.7464, 0.8791], ["Al", 0.66, 0.6432, 0.9469], ["O", 0.1615, 0.0804, 0.8627], ["O", 0.6914, 0.6513, 0.9104], ["O", 0.6866, 0.9455, 0.8275], ["O", 0.8151, 0.6126, 0.7361], ["Al", 0.3424, 0.34, 0.9449], ["O", 0.4157, 0.8484, 0.7907], ["O", 0.1779, 0.3426, 0.6441], ["Al", 0.4068, 0.4978, 0.8398], ["O", 0.4781, 0.4775, 0.644], ["O", 0.9632, 0.396, 0.7305], ["O", 0.2884, 0.023, 0.7914], ["O", 0.8214, 0.8364, 0.7063], ["Al", 0.5996, 0.0212, 0.7212], ["O", 0.9713, 0.6592, 0.9131], ["La", 0.0477, 0.3021, 0.7698], ["La", 0.1237, 0.9682, 0.9211], ["O", 0.0128, 0.5552, 0.6462], ["Al", 0.8518, 0.5303, 0.6617], ["Al", 0.7272, 0.0879, 0.6653], ["Al", 0.8292, 0.0996, 0.8127], ["Al", 0.4526, 0.8449, 0.6698], ["O", 0.5654, 0.9826, 0.645], ["O", 0.3508, 0.2961, 0.909], ["O", 0.4469, 0.9223, 0.8516], ["Al", 0.6544, 0.3033, 0.6839], ["La", 0.9892, 0.581, 0.8184], ["O", 0.839, 0.0373, 0.6806], ["Al", 0.0997, 0.1462, 0.8304], ["La", 0.4439, 0.6778, 0.7654], ["O", 0.0114, 0.0337, 0.9603], ["N", 0.1841, 0.3564, 0.9571], ["O", 0.5936, 0.58, 0.6963], ["La", 0.055, 0.3499, 0.6895], ["O", 0.8169, 0.6518, 0.9626], ["O", 0.4144, 0.6457, 0.858], ["O", 0.5131, 0.9721, 0.9592], ["Al", 0.6298, 0.6174, 0.6606], ["Al", 0.0375, 0.8942, 0.8512], ["O", 0.6856, 0.3113, 0.9611], ["O", 0.3204, 0.9902, 0.9039], ["Al", 0.208, 0.1717, 0.7195], ["Al", 0.1752, 0.7067, 0.6649], ["Al", 0.0244, 0.1859, 0.9443], ["O", 0.5704, 0.112, 0.8093], ["O", 0.3161, 0.8681, 0.6831], ["Al", 0.1704, 0.9983, 0.6621], ["O", 0.6906, 0.3675, 0.6475], ["N", 0.2351, 0.3481, 0.8524], ["Al", 0.8379, 0.6653, 0.8928], ["O", 0.1233, 0.6081, 0.6967], ["N", 0.999, 0.5017, 0.962], ["Al", 0.0928, 0.3807, 0.8417], ["O", 0.1225, 0.7978, 0.8493], ["O", 0.3384, 0.1874, 0.9594], ["N", 0.6763, 0.3349, 0.7587], ["O", 0.8771, 0.1969, 0.9591], ["Al", 0.8398, 0.8793, 0.6687], ["O", 0.0127, 0.9016, 0.7563], ["O", 0.9872, 0.9564, 0.822], ["O", 0.8235, 0.5294, 0.8714], ["Al", 0.493, 0.8147, 0.9453], ["Al", 0.5321, 0.9448, 0.8189], ["Al", 0.5087, 0.2252, 0.7402], ["Al", 0.1689, 0.5187, 0.9459], ["Al", 0.3182, 0.3326, 0.6595], ["O", 0.8939, 0.0508, 0.7838], ["Al", 0.834, 0.4541, 0.7366], ["O", 0.7219, 0.7733, 0.7632], ["O", 0.8833, 0.7088, 0.7957], ["La", 0.519, 0.1842, 0.9184], ["Al", 0.9538, 0.7261, 0.7595], ["La", 0.3872, 0.0967, 0.8412], ["La", 0.6307, 0.5208, 0.7895], ["Al", 0.1263, 0.6013, 0.7354], ["O", 0.3292, 0.6677, 0.9602], ["O", 0.5308, 0.5385, 0.7449], ["O", 0.5031, 0.4892, 0.9595], ["O", 0.1992, 0.0178, 0.7], ["Al", 0.3131, 0.1949, 0.7844], ["O", 0.9156, 0.8353, 0.8797], ["O", 0.5006, 0.8094, 0.9083], ["O", 0.3254, 0.7028, 0.6472], ["Al", 0.4526, 0.4147, 0.7167], ["O", 0.0063, 0.9781, 0.649], ["Al", 0.7029, 0.681, 0.7283]]}, "definitions": "The barrier for holes is the channel's valence edge less the insulator's, and that for electrons is the insulator's conduction edge less the channel's. By our own rule, the glass's valence edge passes over one filled level for every 20 anions, which in oxides usually puts it 0.2 to 0.7 eV under the highest, and with nitrogen can put it further. Its conduction edge passes over up to as many empty levels that are spread over fewer than ten atoms.", "run_times": ["r²SCAN and HSE06 on the channel's crystal (4 atoms): 11 s on 16 vCPUs (Intel Xeon).", "melt, quench and vibrations of the glass with PET-MAD, 6 runs (119 atoms): 2,115 to 2,986 s each on 4 vCPUs (AMD EPYC).", "r²SCAN relaxation of the glass in the DFT code, 6 runs (119 atoms): 198 to 490 s each on 16 vCPUs (AMD EPYC, Intel Xeon).", "levels of the glass in the DFT code, once with HSE06 and twice with dielectric-dependent PBE0, 6 runs (119 atoms): 225 to 954 s each on 16 vCPUs (AMD EPYC, Intel Xeon).", "melt and quench of the insulator on the channel with PET-MAD, 10 runs (298 atoms): 746 to 1,863 s each on 16 vCPUs (AMD EPYC, Intel Xeon).", "r²SCAN relaxation of the stack in the DFT code, 10 runs (388 atoms): 363 to 1,277 s each on 16 vCPUs (AMD EPYC, Intel Xeon)."]}